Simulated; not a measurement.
{"formula": "NaAc(SO4)2", "space_group": "P-1", "property": "spin–orbit splittings at the band edges", "method": {"name": "r²SCAN with spin–orbit coupling", "program": "dft", "known_error": "In our tests on 11 semiconductors with no atom heavier than tellurium, r²SCAN's split-off energies were typically 5% under the measured ones (in Carrier and Wei, arXiv:cond-mat/0403409), while its gaps are usually too narrow, and its spin splittings have had only one test against measurement (Sakano et al., arXiv:1205.3005)."}, "notes": ["The bands, and so the gap, were made self-consistent with spin–orbit coupling, with no atom moved.", "The crystal has an inversion, which with time reversal keeps every level twofold, so no band's spins are split.", "Coordinates of k are in the reciprocal axes of the conventional cell.", "The remaining notes are on the crystal's structure and ground state.", "The gap in r²SCAN is typically 20 to 30% too narrow, by our tests."], "caution": "The crystal's structure or ground state is in some doubt; see the notes after the results.", "values": {"r²SCAN_gap_without_the_coupling_eV": 6.67, "r²SCAN_gap_with_the_coupling_eV": 6.67, "valence_top_at": "zone-boundary point k = (0.5, 0, 0.5)", "conduction_bottom_at": "Γ", "valence_spin_splitting_meV": 0, "valence_spin_splitting_coefficient_α_eV_Å": 0, "conduction_spin_splitting_meV": 0, "conduction_spin_splitting_coefficient_α_eV_Å": 0}, "structure": {"cell": {"a": 6.597, "b": 6.895, "c": 7.193, "alpha": 87.9, "beta": 88.19, "gamma": 77.23}, "sites": [["Na", "2i", 0.0793, 0.2016, 0.1532], ["Ac", "2i", 0.3776, 0.2747, 0.6785], ["S", "2i", 0.1227, 0.7007, 0.3378], ["S", "2i", 0.3928, 0.8037, 0.8252], ["O", "2i", 0.0179, 0.6238, 0.1863], ["O", "2i", 0.0337, 0.2427, 0.5106], ["O", "2i", 0.2151, 0.8682, 0.2735], ["O", "2i", 0.232, 0.9797, 0.878], ["O", "2i", 0.3022, 0.5431, 0.4042], ["O", "2i", 0.2933, 0.6368, 0.796], ["O", "2i", 0.4434, 0.2521, 0.0358], ["O", "2i", 0.4919, 0.8654, 0.6485]], "relaxed_in": "r²SCAN", "starting_structure": "a guess, made by putting other elements into another crystal's structure, and relaxing or resizing it with learned potentials"}, "ground_state": {"method": "r²SCAN", "program": "dft", "energy_above_hull_meV_per_atom": 0, "magnetic_order": "none"}, "notes_on_the_results": {"notes": ["Without the coupling, neither edge is a threefold level that lies clear of the other bands, so no split-off energy is given.", "The remaining notes are on the crystal's structure and ground state.", "Learned potentials relaxed some other structures of this formula and put them higher, and DFT didn't calculate them, so one may still be lower."]}, "run_times": {"this_property": ["r²SCAN+SOC single point with band energies (24 atoms, 36 k-points, with a search for the band edges over many further k-points): 12 min on 16 vCPUs (AMD EPYC)."]}}